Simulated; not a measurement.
{"formula": "Rb8AuI4Br3", "space_group": "R-3m", "property": "Mössbauer parameters", "of": {"nucleus": "197Au"}, "method": {"name": "r²SCAN+rVV10", "program": "dft", "known_error": "Those of linear gold(I) were 11 to 38% too small, and those of square-planar gold(III) up to 1.9 mm/s off, most of all where the measured one is near zero."}, "notes": ["Spin–orbit coupling is left out, which can move the gradients at and beside Au and I. In our tests it moved some heavy elements' by next to nothing, and Bi's in Bi₂Se₃ by over half.", "The line was fitted to shifts from −1.47 to +2.45 mm/s, so one outside that range may be further off.", "The remaining notes are on the crystal's structure and ground state.", "In our tests on compounds of Rh, Ir, Pd, Pt or Au with oxygen or a halogen, the gap in r²SCAN+rVV10 was typically 30 to 50% narrower than HSE06's, which may itself be too wide.", "With spin–orbit coupling a gap in r²SCAN+rVV10 is usually too narrow, so it needn't be nearer the real one than the gap without."], "structure": {"cell": {"a": 10.007, "c": 24.495}, "sites": [["Rb", "6c", 0, 0, 0.256], ["Rb", "18h", 0.1661, 0.8339, 0.5891], ["Au", "3a", 0, 0, 0], ["I", "3b", 0, 0, 0.5], ["I", "9d", 0.5, 0, 0.5], ["Br", "9e", 0.5, 0, 0]], "relaxed_in": "r²SCAN+rVV10", "starting_structure": "a calculated one from the Alexandria database"}, "values": {"sites": {"Au": {"isomer_shift_mm_per_s": null, "quadrupole_splitting_mm_per_s": -0.19, "Vzz_1e21_V_per_m2": -1.78, "asymmetry": 0, "Vzz_axis": "along c"}}}, "ground_state": {"method": "r²SCAN+rVV10", "program": "dft", "energy_above_hull_meV_per_atom": 20, "magnetic_order": "none"}, "notes_on_the_results": {"notes": ["The parameters are for atoms at rest. Velocities are for the γ ray of 77.3 keV. The splitting has the sign of eQVzz, for the ground level's tabulated quadrupole moment Q of +547 mb (Stone, IAEA, INDC(NDS)-0833, 2021).", "At Au the isomer shift comes out as +8.55 mm/s.", "By Löwdin's projections in the DFT code, Au's d orbitals hold 9.97 electrons, and dxy + dx²−y² − (dxz + dyz)/2 − dz² is 0.00, with z along the axis of Vzz. These counts move charge from anions to cations, so they compare only between sites with like neighbours, and to about 0.03 electron. A positive imbalance makes Vzz more positive, but uneven p orbitals, which aren't counted, often outweigh it.", "The isomer shift is against a source in Pt, from the density at the nucleus by a straight line that is fitted to the measured shifts of 12 sites. It misses those by nearly a fifth of their range, so the shift isn't given as a value."]}, "run_times": {"this_property": ["r²SCAN+rVV10 single point with electric field gradients (16 atoms, 4×4×4 k-mesh): 15 s on 4 vCPUs (Intel Xeon).", "r²SCAN+rVV10 single point (16 atoms, 4×4×4 k-mesh): 74 s on 4 vCPUs (Intel Xeon).", "Together these used 5.9 vCPU-minutes."]}}